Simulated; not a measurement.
{"formula": "Ga7AlP8", "space_group": "F-43m", "property": "point defect", "of": {"defect": "Mg on Al's site"}, "method": {"name": "HSE06 supercell at one k-point, with the atoms held where r²SCAN left them after a search in PBEsol, and corrected for its size", "program": "VASP 6.6.1, with our DFT code for the band gap and the permittivities, and pydefect 0.10.1 for the correction", "known_error": "Only two deep acceptors' levels were checked, which were 0.06 and 0.13 eV deeper than measured."}, "notes": ["Charges from +1 to −1 were calculated, in a supercell of 64 atoms whose images lie 10.9 Å apart. There, at one mean-value k-point, away from Γ, VASP relaxed eight defect structures with PBEsol, and then, with r²SCAN, the best at each charge that the defect held. A relaxation stops, often at its first step in the second functional, once it is predicted to gain under 4 meV more in the first or 8 meV in the second, and that gain is counted. One that runs out of steps may have up to 50 meV left. The size correction (after Kumagai and Oba) uses a static permittivity of 11.2.", "Only the nearest neighbours are listed, so longer bonds may be left out.", "A shallow level's depth isn't the hybrid's own, since the model takes its mass and permittivity from the study in r²SCAN.", "The remaining notes are on the crystal's structure and ground state.", "The gap in r²SCAN is typically 20 to 30% too narrow, by our tests."], "caution": "Some of these results are doubtful; see the notes after them.", "structure": {"cell": {"a": 10.912}, "sites": [["Ga", "4a", 0, 0, 0], ["Ga", "24g", 0.0001, 0.25, 0.25], ["Al", "4b", 0.5, 0.5, 0.5], ["P", "16e", 0.375, 0.375, 0.375], ["P", "16e", 0.875, 0.875, 0.875]], "relaxed_in": "r²SCAN", "starting_structure": "an ordered model of a disordered alloy, made by putting other elements into a structure from the Materials Project or the Crystallography Open Database and relaxing it with the learned potential PET-OMat"}, "values": {"host_band_gap_eV": 2.27, "stable_charges": [0, -1], "transition_levels": [{"charges": "0/-1", "above_valence_band_eV": 0.07, "below_conduction_band_eV": 2.2, "kind": "shallow acceptor"}]}, "ground_state": {"method": "r²SCAN", "program": "our DFT code", "energy_above_hull_meV_per_atom": 2, "magnetic_order": "none"}, "notes_on_the_results": {"notes": ["VASP then ran HSE06 on two of the defect's structures and on the perfect cell, with the atoms held. Those are the states that were stable in r²SCAN or might become so, and the hybrid hasn't tested any other charge. The valence-band top is the perfect cell's highest level, moved by r²SCAN's step from its k-point to the true top, and the gap of 2.3 eV is HSE06's by our DFT code.", "As the Fermi level rises through the gap, the defect's charge goes from 0 to −1. (0/−1) is shallow: no deeper state of its hole was found, and a hydrogen-like model with a calculated band mass of 0.61 free-electron masses binds it by roughly 0.066 eV. No positive state was found to be stable in the gap.", "Counting from the valence-band top, the study from r²SCAN's energies, in the same gap, has (0/−1) shallow, about 0.066 eV from the valence-band top by a hydrogen-like model.", "At a charge of −1, it has 4 P at 2.45 Å, where Al had 4 P at 2.36 Å.", "In HSE06 some of the charge is in a band at a charge of 0, so that state is left out.", "These further numbers aren't settled. A state at a charge of 0 isn't counted, since some of the charge is in a band. If it is counted, then by HSE06's own states, at 0 and −1, (0/−1) lies 0.13 eV above the valence-band top. The energy of so spread a hole depends on the cell. At its one k-point, the perfect crystal's highest filled level lies 0.19 eV below the valence-band top, and the hole gains up to 0.10 eV by exchange with itself."]}, "run_times": {"this_property": ["Our DFT code, r²SCAN single point (16 atoms, 3×3×3 k-mesh): 6 s on 4 vCPUs (AMD EPYC).", "Our DFT code, HSE06 single point with band energies (16 atoms, 3×3×3 k-mesh, bands at 2 k-points): 29 s on 16 vCPUs (AMD EPYC).", "Our DFT code, r²SCAN single point with band energies (16 atoms, 4×4×4 k-mesh, bands at 4 k-points): 12 s on 4 vCPUs (AMD EPYC).", "Our DFT code, r²SCAN DFPT Γ-point phonons, permittivity and Born charges with their ground state (16 atoms, 4×4×4 k-mesh, 4×4×4 k-mesh for the density and further k-points of its own for the field's response): 49 s on 16 vCPUs (AMD EPYC).", "pydefect, finite-size charge corrections, 8 runs: 2 to 3 s each on 4 vCPUs, summing to 17 s.", "Its runs, timed or not, include those on the perfect crystal, and the semilocal search for the defect's structures."]}}